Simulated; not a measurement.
{"formula": "Mg2Au4GaSn", "space_group": "R-3m", "property": "optical response and colour of a metal", "method": {"name": "r²SCAN", "program": "dft", "known_error": "In our tests on 21 metals, its reflectance near 633 nm missed the measured one by 4 percentage points in the median, but by 19 to 28 in copper, TiN and AuAl₂, and in an earlier test by 38 in VN."}, "notes": ["The spectrum is that of independent particles, without local fields or spin–orbit coupling. The free electrons' damping isn't calculated, but taken as 0.1 eV. The transitions between bands are smeared by 0.1 eV, and their lifetimes, which would smooth peaks and dips, are left out.", "A reflectance is a flat surface's at normal incidence, and the colour is that of its mirror reflection in daylight. They and ε are means over polarisations. The film is free-standing and has that mean ε, and the sunlight is AM1.5G. The sphere is far smaller than the wavelength, and a value for a range is a mean over photon energy.", "r²SCAN puts the filled d bands of Au too high, so any transitions from them begin too low, in a true metal by some tenths of an eV.", "The lowest plasmon is taken as the first energy at which ε₁ rises through zero with an ε₂ under 2, or under 5 if that zero is sharp. The strongest peak of energy loss can lie far higher. Over 8 eV ε₁ often grazes zero, so the plasmon can be many eV wide, and another zero could have counted. Its energy hasn't been tested against measurement."], "structure": {"cell": {"a": 4.651, "c": 23.408}, "sites": [["Mg", "6c", 0, 0, 0.2501], ["Au", "6c", 0, 0, 0.1167], ["Au", "6c", 0, 0, 0.3684], ["Ga", "3a", 0, 0, 0], ["Sn", "3b", 0, 0, 0.5]], "relaxed_in": "r²SCAN", "starting_structure": "a calculated one from the Alexandria database"}, "values": {"unscreened_plasma_energy_of_free_electrons_eV": 6.24, "least_unscreened_plasma_energy_over_polarisations_eV": 6.18, "polarisation_of_plasmon_and_onset": "none, as they are those of the mean ε", "lowest_plasmon_eV": 11.84, "interband_onset_eV": null, "reflectance_percent": {"450 nm": 80, "550 nm": 79, "633 nm": 78, "650 nm": 78}, "permittivity_at_633_nm": {"ε1": -27, "ε2": 28}, "interband_ε2": {"0.5 eV": 76, "0.75 eV": 73, "1 eV": 68, "1.25 eV": 65, "1.5 eV": 47, "2 eV": 26, "3 eV": 6.9, "5 eV": 3.3}, "plasmonic_quality_−ε1/ε2_at_633_nm": 0.96, "colour_CIELAB": {"L*": 91, "a*": -1, "b*": -1, "C*": 1}, "sunlight_absorbed_by_an_opaque_piece_percent": 21, "daylight_through_a_10_nm_film_percent": 14, "width_of_hyperbolic_range_eV": 0.0, "absorption_of_a_small_sphere_in_water_um2_per_um3": {"400 to 700 nm": 8.3, "700 to 1350 nm": 2.2}, "mean_interband_ε2_from_800_to_2500_nm": 66}, "ground_state": {"method": "r²SCAN", "program": "dft", "energy_above_hull_meV_per_atom": 95, "magnetic_order": "none"}, "notes_on_the_results": {"notes": ["The free electrons' plasma energy is 6.24 eV (6.3 across c and 6.2 along c). With the transitions between bands, the lowest plasmon lies at 11.84 eV, where the mean ε₁ rises through zero and ε₂, with the free electrons' part, is 1.4.", "The mean ε₂ of the transitions between bands is already over 1 at 0.3 eV, the lowest energy that is looked at, so no onset is given. A clear window, in which it stays under 1 just above the plasmon, is looked for only where the plasmon lies under 5 eV.", "At 633 nm, depending on the polarisation, it reflects 77% across c and 82% along c, a contrast of 5 points.", "Between 0.5 and 5 eV, a small sphere of it in water absorbs with its most prominent peak at 4.84 eV, where its cross-section for each volume is 149 μm² per μm³ and ε is −2.8 + 3.2i. The sphere's plasmon needs ε₁ near −3.5 and a small ε₂."]}, "run_times": {"this_property": ["r²SCAN single point with independent-particle optics (8 atoms, 500 k-points, 107 bands, k·p interpolation between the k-points): 84 s on 4 vCPUs (Intel Xeon)."]}}